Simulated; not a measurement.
{"formula": "Cs4PbO4", "space_group": "P2_1/c", "property": "refractive index and optical absorption", "method": {"name": "r²SCAN+rVV10 by independent particles, moved to HSE06's gap, without excitons, local fields, phonons or spin–orbit coupling", "program": "dft", "known_error": "In our tests on 54 crystals with direct gaps over 1.2 eV, it missed the refractive index measured below the gap by 3% on average, while Abbe numbers were about a quarter too high, and absorption near the edge was often only half the measured."}, "notes": ["If p, d or f levels of Pb form a band edge, spin–orbit coupling mixes them, which can brighten a weak or forbidden transition, though not one that parity forbids.", "The onsets share the error of HSE06's gap. In our tests on 150 semiconductors to which it gave 1 to 4 eV, HSE06 missed the measured gap by 0.3 eV on average, and was up to about 1 eV too narrow in ionic ones.", "The remaining notes are on the crystal's structure and ground state.", "The gap in r²SCAN+rVV10 is typically 20 to 30% too narrow, by our tests."], "caution": "The crystal's structure or ground state is in some doubt; see the notes after the results.", "structure": {"cell": {"a": 11.854, "b": 7.273, "c": 11.62, "beta": 111.54}, "sites": [["Cs", "4e", 0.0682, 0.0759, 0.2119], ["Cs", "4e", 0.1568, 0.6155, 0.0713], ["Cs", "4e", 0.3772, 0.6778, 0.8942], ["Cs", "4e", 0.4161, 0.1818, 0.7852], ["Pb", "4e", 0.2376, 0.1188, 0.9879], ["O", "4e", 0.0727, 0.2271, 0.9787], ["O", "4e", 0.2024, 0.5203, 0.3216], ["O", "4e", 0.3239, 0.5447, 0.6438], ["O", "4e", 0.3523, 0.1581, 0.5001]], "relaxed_in": "r²SCAN+rVV10", "starting_structure": "a calculated one from the Materials Project"}, "values": {"refractive_index_at_long_wavelengths": 1.86, "electronic_permittivity": 3.46, "refractive_index_at_589_nm": 1.92, "refractive_index_at_589_nm_by_polarisation": {"at 10° from a": 1.91, "along b": 1.91, "nearly perpendicular to the ab plane": 1.94}, "birefringence_at_long_wavelengths": 0.025, "birefringence_at_589_nm": 0.028, "abbe_number": 17, "onset_of_direct_absorption_at_1_per_μm_eV": 3.58, "onset_above_band_gap_eV": 0.2, "onset_of_direct_absorption_at_10_per_μm_eV": 3.94, "direct_absorption_at_589_nm_per_μm": 0, "efficiency_of_an_ideal_solar_cell_0.5_μm_thick_by_direct_absorption_percent": 0.9}, "ground_state": {"method": "r²SCAN+rVV10", "program": "dft", "energy_above_hull_meV_per_atom": 0, "magnetic_order": "none"}, "notes_on_the_results": {"notes": ["Every transition is moved up by 0.97 eV, which makes the least direct gap 3.38 eV, as in HSE06. That is also its band gap.", "The transition across r²SCAN+rVV10's least direct gap, at Γ, is forbidden or nearly so: its Kane energy 2|p|²/m is under 0.01 eV. The first transition at that point whose mean Kane energy is 1 eV or more lies 0.18 eV higher.", "The polarisations' onsets lie close together: their spread, from where one reaches 1 per μm to where all do, is 0.07 eV.", "Up to 10 eV, the mean ε₂, smoothed by 0.1 eV, has peaks of 4.4 at 4.3 eV, 3.3 at 6.0 eV and 2.8 at 7.6 eV.", "The remaining notes are on the crystal's structure and ground state.", "Only estimates put some other structures of this formula higher, so one may still be lower. They rest partly on a stored DFT result in the DFT code's r²SCAN, shifted by a fit to the scale of the DFT code's r²SCAN+rVV10, and partly on a structure that a learned potential relaxed, and DFT didn't."]}, "run_times": {"this_property": ["HSE06 single point with band energies (36 atoms, 9 k-points, bands at 7 k-points): 33 s on 32 vCPUs (AMD EPYC).", "r²SCAN+rVV10 single point with independent-particle optics (36 atoms, 24 k-points, 12-point k-mesh for the optics, 316 bands, k·p interpolation between the k-points): 58 s on 16 vCPUs (AMD EPYC).", "r²SCAN+rVV10 single point with independent-particle optics (36 atoms, 24 k-points, 1 k-point for the optics, 63 empty bands): 42 s on 16 vCPUs (AMD EPYC).", "Together these used 44 vCPU-minutes."]}}